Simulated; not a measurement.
{"formula": "K2CaCu2Cl6", "space_group": "C2/m", "property": "refractive index and optical absorption", "method": {"name": "r²SCAN+rVV10 by independent particles, moved to HSE06's gap, without excitons, local fields, phonons or spin–orbit coupling", "program": "dft", "known_error": "In our tests on 54 crystals with direct gaps over 1.2 eV, it missed the refractive index measured below the gap by 3% on average, while Abbe numbers were about a quarter too high, and absorption near the edge was often only half the measured."}, "notes": ["The onsets rest on HSE06's gap, which is too narrow in such halides, and leave out excitons, which lower a real edge and so take back part of that error. In our tests on five, that gap lay from 1.5 eV under the measured edge of absorption to 0.3 above it.", "The remaining notes are on the crystal's structure and ground state.", "r²SCAN binds monovalent Cu in halides too weakly against divalent Cu and the metal, by 0.3 to 0.5 eV for each Cu atom in our tests against measurement. So it makes the real CuCl, CuBr and CuI unstable, and halides with less Cu too stable.", "r²SCAN+rVV10 puts Cu's and Ag's filled d levels too high, so such a compound's gap is typically 1 to 2 eV too narrow, and can close."], "structure": {"cell": {"a": 12.514, "b": 7.249, "c": 7.339, "beta": 120.87}, "sites": [["K", "4i", 0.2332, 0, 0.7009], ["Ca", "2a", 0, 0, 0], ["Cu", "4i", 0.4505, 0, 0.294], ["Cl", "4i", 0.2451, 0, 0.1323], ["Cl", "8j", 0.0599, 0.2491, 0.313]], "relaxed_in": "r²SCAN+rVV10", "starting_structure": "a calculated one from the Alexandria database"}, "values": {"refractive_index_at_long_wavelengths": 1.7, "electronic_permittivity": 2.88, "refractive_index_at_589_nm": 1.73, "refractive_index_at_589_nm_by_polarisation": {"along c": 1.71, "along b": 1.72, "perpendicular to the bc plane": 1.75}, "birefringence_at_long_wavelengths": 0.035, "birefringence_at_589_nm": 0.035, "abbe_number": 34, "onset_of_direct_absorption_at_1_per_μm_eV": 4.45, "onset_above_band_gap_eV": 0.29, "onset_of_direct_absorption_at_10_per_μm_eV": 4.94, "direct_absorption_at_589_nm_per_μm": 0, "efficiency_of_an_ideal_solar_cell_0.5_μm_thick_by_direct_absorption_percent": 0.0}, "ground_state": {"method": "r²SCAN+rVV10", "program": "dft", "energy_above_hull_meV_per_atom": 54, "magnetic_order": "none"}, "notes_on_the_results": {"notes": ["Every transition is moved up by 1.42 eV, which makes the least direct gap 4.23 eV, as in HSE06. The band gap in HSE06 is 4.16 eV, and without phonons nothing is absorbed between the two.", "The transition across r²SCAN+rVV10's least direct gap, at Γ, is forbidden or nearly so: its Kane energy 2|p|²/m is under 0.01 eV. The first transition at that point whose mean Kane energy is 1 eV or more lies 2.06 eV higher.", "Some polarisation reaches 1 per μm at 4.32 eV, and at 4.69 eV all of them do, a spread of 0.37 eV. The first polarisation lies along b and the last perpendicular to the ab plane, 90° apart.", "Up to 11 eV, the mean ε₂, smoothed by 0.1 eV, has peaks of 1.4 at 5.2 eV, 1.6 at 6.3 eV, 3.9 at 9.1 eV and 3.9 at 10.6 eV."]}, "run_times": {"this_property": ["HSE06 single point with band energies (11 atoms, 36 k-points, bands at 4 k-points): 26 s on 16 vCPUs (Intel Xeon).", "r²SCAN+rVV10 single point with independent-particle optics (11 atoms, 60 k-points, 111 bands, k·p interpolation between the k-points): 63 s on 4 vCPUs (Intel Xeon).", "r²SCAN+rVV10 single point with independent-particle optics (11 atoms, 60 k-points, 1 k-point for the optics, 28 empty bands): 37 s on 4 vCPUs (Intel Xeon).", "Together these used 14 vCPU-minutes."]}}